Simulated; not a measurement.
{"formula": "CuTa2Se6", "space_group": "C2/m", "property": "Bader charges", "method": {"name": "r²SCAN+rVV10, with Bader's analysis of the density", "program": "our DFT code", "known_error": "In our tests on over 100 crystals, our DFT code's and VASP's mean charges of an element differed by 0.01 e in the median, and by about 0.3 e at most, in perchlorates, where our DFT code's match a calculation with all the electrons."}, "notes": ["Sites are numbered by element in the order of the structure's list, and are given only where an element's atoms differ by 0.05 e or more.", "A Bader charge is not an oxidation state: in a salt it's usually smaller, and in an alloy it also counts how the atoms share the space.", "Our own script averages the atoms' charges, and gives any maximum of the density on a bond between two like atoms of a non-metal or metalloid to those atoms.", "Electrons between the atoms, as in an electride, count as an atom's unless the density has a maximum there.", "The values leave out spin–orbit coupling."], "values": {"mean_charges_e": {"Cu": 0.42, "Ta": 1.81, "Se": -0.67}, "charges_of_unlike_sites_e": {"Se1": -0.64, "Se2": -0.66, "Se3": -0.72}, "mean_basin_volumes_Å3": {"Cu": 13.9, "Ta": 13.2, "Se": 26.6}}, "structure": {"cell": {"a": 12.67, "b": 3.39, "c": 10.573, "beta": 118.23}, "sites": [["Cu", "2a", 0, 0, 0], ["Ta", "4i", 0.3179, 0, 0.7097], ["Se", "4i", 0.0073, 0, 0.2295], ["Se", "4i", 0.2154, 0, 0.1267], ["Se", "4i", 0.3431, 0, 0.4652]], "relaxed_in": "r²SCAN+rVV10", "starting_structure": "a calculated one from the Alexandria database"}, "ground_state": {"method": "r²SCAN+rVV10", "program": "our DFT code", "energy_above_hull_meV_per_atom": 62, "magnetic_order": "none"}, "run_times": {"this_property": ["Our DFT code, r²SCAN+rVV10 single point with Bader charges (9 atoms, 432 k-points): 19 s on 16 vCPUs (AMD EPYC)."]}}